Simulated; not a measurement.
{"formula": "NdB6", "space_group": "Pm-3m", "property": "relaxed structure and ground state", "method": {"name": "MS2", "program": "VASP 6.6.1", "in_general": "The crystal is relaxed with density functional theory in VASP, a plane-wave PAW code, using MS2, a meta-GGA functional, with spin. DFT starts from a learned potential's guess (PET-MAD or PET-OMat) where that lies near the starting structure, and from the starting structure too where the guess goes far. A few collinear magnetic orders are tried wherever a moment survives, and the relaxation keeps the starting symmetry unless such an order lowers it. All this is at 0 K, for perfectly ordered crystals, without zero-point energy, spin–orbit coupling, a Hubbard U or long-range dispersion forces. VASP gives the energies, forces and stresses, and our own optimiser moves the atoms and the cell, with the stress corrected for the finite cutoff. In our tests, runs on one structure settled in states up to 0.17 eV per atom apart, and volumes were up to 8% too small.", "caveats": ["Holding 4f in the core can leave false steps in formation energy against La and Lu, which keep it in the valence. We haven't measured them in MS2. A frozen 4f shell overstates the lanthanides' contraction. In our r²SCAN tests against measured cells, insulators' volumes were typically 2% too large with Pr or Nd and 1 to 2% too small with Dy to Tm, against 0.5% too large with Y, La or Lu.", "Our PAW files hold the 4f electrons of Nd in the core, as those of a trivalent ion, so its 4f moments and levels are left out unless a method treats that shell by name."]}, "notes": ["Nd is calculated as trivalent, with its 4f electrons held in the core, so their moment and levels are left out.", "Holding 4f in the core can leave false steps in formation energy against La and Lu, which keep it in the valence. We haven't measured them in MS2. A frozen 4f shell overstates the lanthanides' contraction. In our r²SCAN tests against measured cells, insulators' volumes were typically 2% too large with Pr or Nd and 1 to 2% too small with Dy to Tm, against 0.5% too large with Y, La or Lu."], "values": {"volume_Å3_per_atom": 9.92, "density_g_per_cm3": 5.0, "formation_energy_eV_per_atom": -0.477, "band_gap_eV": 0.0, "magnetic_order_without_4f_moments": "none"}, "structure": {"cell": {"a": 4.11}, "sites": [["Nd", "1a", 0, 0, 0], ["B", "6f", 0.1997, 0.5, 0.5]], "relaxed_in": "MS2", "starting_structure": "a measured one from the Crystallography Open Database", "before_relaxation": {"space_group": "Pm-3m", "cell": {"a": 4.128}, "sites": [["Nd", "1a", 0, 0, 0], ["B", "6f", 0.207, 0.5, 0.5]]}}, "measured": ["Measured at an unlisted temperature: a = 4.128 Å (Blum and Bertaut, Acta Crystallographica 7, 81, 1954; COD 2311004). The relaxed volume is 1.3% smaller. In the measured cell, the relaxed fractional coordinates put every atom within 0.03 Å of its measured place."], "notes_on_the_results": {"notes": ["Relaxed NdB₆: space group Pm-3m, 7 atoms in the primitive cell, 9.92 Å³ per atom, 5.00 g/cm³", "Neighbours: Nd has 24 B at 3.02 Å. B has 5 B (1 at 1.64 and 4 at 1.75 Å) and 4 Nd at 3.02 Å.", "Formation energy: −0.477 eV per atom, from double hcp Nd (space group P6_3/mmc) and α-rhombohedral B (space group R-3m).", "Magnetism: no moments survive from a start with parallel spins. Nd's 4f moment is left out, since its 4f electrons are held in the core.", "Band gap (MS2): none, so it is a metal. The density of states at the Fermi level, averaged over about 0.1 eV, is 0.11 per eV per atom."]}, "run_times": {"this_calculation": ["VASP, MS2 single point, 2 runs (7 atoms): 19 s (5×5×5 k-mesh, spin-polarised, light settings) and 26 s (686 k-points) on 4 vCPUs (AMD EPYC).", "The learned potential PET-OMat, finite-difference Hessian to precondition DFT's relaxation (7 atoms): 13 s on 4 vCPUs (AMD EPYC).", "VASP, MS2 relaxation (7 atoms, 250 k-points, 3 steps): 51 s on 4 vCPUs (AMD EPYC).", "VASP, MS2 single point with band energies (7 atoms, 686 k-points, bands at 78 k-points): 56 s on 4 vCPUs (AMD EPYC).", "Together these used 11 vCPU-minutes."]}}